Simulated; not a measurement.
{"formula": "FeCl2·2H2O", "space_group": "C2/m", "property": "infrared spectrum", "method": {"name": "r²SCAN+U+rVV10 (U = 2.5 eV on Fe), from the harmonic vibrations at Γ and the Born charges, with those charges from Berry phases, and with the electronic permittivity in HSE06", "program": "dft", "known_error": "In our tests of r²SCAN on 200 measured infrared and Raman lines of 41 crystals, half of the frequencies were within 1.6% and nine in ten within 7%, soft ones worst, but no intensity was compared with a measurement; none of those tests was on a magnet."}, "notes": ["In our tests HSE06's electronic permittivity was 5% below the measured one in MnO, and 7 to 25% below PBEsol+U's in four oxides.", "By symmetry, the optical modes are 6Ag + 6Bg, seen in Raman spectra alone; and 5Au + 7Bu, seen in infrared spectra alone.", "Only a few kinds of bond are examined in naming a mode's motion, so it may also stretch others.", "The lines are at their harmonic, transverse frequencies, and a negative one is imaginary. Stability away from Γ wasn't calculated. Intensities are areas, averaged over directions and for a mole of the formula as it's written. A relative one has the largest as 100, and is null where symmetry forbids the line. Brackets give the direction of the field that is absorbed. Only the main shares of the kinetic energy are given.", "Harmonic stretches of bonds to H lie several per cent above the real ones.", "The remaining notes are on the crystal's structure and ground state.", "In our tests on oxides, the gap in r²SCAN with a U missed measured ones by 0.5 eV on average, and was about as often too wide as too narrow.", "r²SCAN+U+rVV10 can choose the wrong magnetic order, or give one to a crystal that really has none."], "caution": "Some of these results are doubtful; see the notes after them.", "structure": {"cell": {"a": 7.184, "b": 8.418, "c": 3.634, "beta": 97.61}, "sites": [["Fe", "2a", 0, 0, 0], ["O", "4g", 0, 0.2437, 0], ["H", "8j", 0.0841, 0.3121, 0.1629], ["Cl", "4i", 0.2442, 0, 0.5521]], "relaxed_in": "r²SCAN+U+rVV10 (U = 2.5 eV on Fe)", "starting_structure": "a measured one from the Crystallography Open Database"}, "values": {"infrared_active_lines": 12, "strongest_line_cm-1": 3554, "its_intensity_km_per_mol": 3489, "total_intensity_km_per_mol": 7534, "highest_polar_longitudinal_frequency_cm-1": 3629, "lines": [{"frequency_cm-1": -13, "symmetry": "Bg", "relative_intensity": null, "raman_active": true, "kinetic_energy": "Cl 50%, O 48%"}, {"frequency_cm-1": 119, "symmetry": "Bu (⊥ b)", "relative_intensity": 5, "raman_active": false, "kinetic_energy": "O 65%, Fe 34%", "motion": "shifts H₂O groups"}, {"frequency_cm-1": 141, "symmetry": "Bg", "relative_intensity": null, "raman_active": true, "kinetic_energy": "O 78%, Cl 17%", "motion": "shifts H₂O groups"}, {"frequency_cm-1": 149, "symmetry": "Ag", "relative_intensity": null, "raman_active": true, "kinetic_energy": "Cl 100%"}, {"frequency_cm-1": 169, "symmetry": "Au (∥ b)", "relative_intensity": 3, "raman_active": false, "kinetic_energy": "Cl 55%, Fe 38%"}, {"frequency_cm-1": 182, "symmetry": "Bu (⊥ b)", "relative_intensity": 0, "raman_active": false, "kinetic_energy": "Fe 41%, O 36%"}, {"frequency_cm-1": 192, "symmetry": "Bu (⊥ b)", "relative_intensity": 4, "raman_active": false, "kinetic_energy": "Cl 47%, Fe 36%"}, {"frequency_cm-1": 197, "symmetry": "Ag", "relative_intensity": null, "raman_active": true, "kinetic_energy": "Cl 93%"}, {"frequency_cm-1": 209, "symmetry": "Bg", "relative_intensity": null, "raman_active": true, "kinetic_energy": "O 55%, Cl 33%", "motion": "shifts H₂O groups"}, {"frequency_cm-1": 240, "symmetry": "Bu (⊥ b)", "relative_intensity": 5, "raman_active": false, "kinetic_energy": "Cl 53%, O 30%"}, {"frequency_cm-1": 342, "symmetry": "Bu (⊥ b)", "relative_intensity": 16, "raman_active": false, "kinetic_energy": "H 93%", "motion": "turns H₂O groups"}, {"frequency_cm-1": 375, "symmetry": "Bg", "relative_intensity": null, "raman_active": true, "kinetic_energy": "H 97%", "motion": "turns H₂O groups"}, {"frequency_cm-1": 400, "symmetry": "Ag", "relative_intensity": null, "raman_active": true, "kinetic_energy": "O 83%", "motion": "shifts H₂O groups"}, {"frequency_cm-1": 421, "symmetry": "Au (∥ b)", "relative_intensity": 1, "raman_active": false, "kinetic_energy": "O 50%, H 27%, Fe 21%", "motion": "shifts H₂O groups"}, {"frequency_cm-1": 508, "symmetry": "Au (∥ b)", "relative_intensity": 0, "raman_active": false, "kinetic_energy": "H 81%", "motion": "turns H₂O groups"}, {"frequency_cm-1": 554, "symmetry": "Ag", "relative_intensity": null, "raman_active": true, "kinetic_energy": "H 100%", "motion": "turns H₂O groups"}, {"frequency_cm-1": 616, "symmetry": "Bg", "relative_intensity": null, "raman_active": true, "kinetic_energy": "H 92%", "motion": "turns H₂O groups"}, {"frequency_cm-1": 629, "symmetry": "Bu (⊥ b)", "relative_intensity": 3, "raman_active": false, "kinetic_energy": "H 88%", "motion": "turns H₂O groups"}, {"frequency_cm-1": 1602, "symmetry": "Au (∥ b)", "relative_intensity": 11, "raman_active": false, "kinetic_energy": "H 92%", "motion": "bends H₂O groups"}, {"frequency_cm-1": 1635, "symmetry": "Ag", "relative_intensity": null, "raman_active": true, "kinetic_energy": "H 93%", "motion": "bends H₂O groups"}, {"frequency_cm-1": 3483, "symmetry": "Au (∥ b)", "relative_intensity": 67, "raman_active": false, "kinetic_energy": "H 96%", "motion": "stretches O–H symmetrically"}, {"frequency_cm-1": 3489, "symmetry": "Ag", "relative_intensity": null, "raman_active": true, "kinetic_energy": "H 96%", "motion": "stretches O–H symmetrically"}, {"frequency_cm-1": 3527, "symmetry": "Bg", "relative_intensity": null, "raman_active": true, "kinetic_energy": "H 92%", "motion": "stretches O–H antisymmetrically"}, {"frequency_cm-1": 3554, "symmetry": "Bu (⊥ b)", "relative_intensity": 100, "raman_active": false, "kinetic_energy": "H 92%", "motion": "stretches O–H antisymmetrically"}]}, "ground_state": {"method": "r²SCAN+U+rVV10", "program": "dft", "energy_above_hull_meV_per_atom": 0, "magnetic_order": "antiferromagnetic"}, "notes_on_the_results": {"notes": ["The Born charges, as means over directions and each element's atoms, are 2.20 for Fe, −1.23 for O, 0.63 for H and −1.12 for Cl. A line's dipole needn't follow from the mean Born charges, since their principal values run from −1.54 to −0.84 for O, from 0.28 to 1.20 for H and from −1.42 to −0.88 for Cl.", "The lowest vibration at Γ, at 13i cm⁻¹, is too near zero to tell whether the crystal would distort."]}, "run_times": {"this_property": ["r²SCAN+U+rVV10 finite-difference Γ-point phonons with their ground state (18 atoms, 48 k-points, spin-polarised): 4.2 min on 16 vCPUs (AMD EPYC).", "r²SCAN+U+rVV10 single point with Berry-phase polarisation, 16 runs (18 atoms, 84 k-points, spin-polarised): 8 to 25 s each on 16 vCPUs (AMD EPYC), summing to 4.8 min.", "HSE06 single point (18 atoms, 12 k-points, spin-polarised): 83 s on 16 vCPUs (AMD EPYC).", "HSE06 DFPT permittivity and Born charges with their ground state (18 atoms, 12 k-points, further k-points of its own for the field's response, spin-polarised): 1.8 min on 16 vCPUs (AMD EPYC).", "Together these used 3.2 vCPU-hours."]}}